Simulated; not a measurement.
{"material": "amorphous Co₇₈Hf₁₄Nb₈", "nominal_atomic_percent": {"Co": 78.0, "Hf": 14.0, "Nb": 8.0}, "how_its_cells_were_made": "The learned potential PET-OMat-S 1.0 cooled 4 melts of about 100 atoms (starting temperature 2000 to 2200 K) at 16 to 17 K/ps, with its pressure corrected to DFT's, to 45% of their starting temperature, and then to 300 K in a few ps. VASP, in r²SCAN at one k-point, with collinear spin from a ferromagnetic start, then relaxed each glass's atoms and volume at 0 K. So fast a quench leaves more disorder than a real glass has, and the composition may really crystallise or unmix.", "cell": "Number 4 of 4. One cell's values scatter about the glass's.", "atoms_in_the_cell": {"Co": 78, "Hf": 14, "Nb": 8}, "structure": {"method": "A learned potential's quench, relaxed in r²SCAN by VASP.", "cubic_cell_side_angstrom": 10.838, "positions_angstrom": {"Co": [[7.61, 4.14, 9.53], [7.83, 3.87, 1.44], [10.26, 8.22, 0.85], [0.08, 1.67, 1.71], [4.53, 2.85, 4.59], [4.22, 1.28, 10.58], [8.01, 1.84, 10.06], [3.92, 10.01, 6.49], [7.82, 10.27, 4.27], [1.26, 2.08, 7.78], [0.44, 7.32, 2.81], [1.12, 6.83, 5.33], [5.08, 10.44, 8.61], [5.93, 5.02, 0.84], [3.32, 2.89, 8.86], [5.44, 6.26, 6.8], [7.68, 5.44, 3.25], [6.05, 4.76, 5.1], [9.86, 6.54, 6.59], [7.11, 8.08, 4.11], [6.26, 6.89, 2.12], [1.08, 9.25, 10.26], [3.71, 3.52, 0.44], [3.64, 7.71, 5.82], [2.84, 7.47, 3.53], [8.14, 2.1, 7.36], [6.08, 2.83, 0.09], [9.15, 9.9, 2.21], [9.88, 5.41, 1.8], [4.47, 3.9, 6.93], [2.09, 8.12, 1.38], [3.02, 10.0, 2.67], [5.53, 7.81, 0.02], [6.94, 4.33, 7.29], [2.78, 1.37, 1.74], [10.67, 2.27, 5.66], [6.99, 3.14, 3.63], [10.14, 0.44, 3.89], [0.87, 6.17, 8.01], [4.48, 8.12, 8.21], [0.08, 8.77, 6.6], [8.36, 1.67, 4.9], [1.58, 0.42, 6.33], [6.78, 9.45, 2.17], [4.54, 8.38, 2.13], [7.68, 6.4, 5.64], [8.24, 8.66, 6.59], [3.68, 0.67, 4.46], [3.04, 7.24, 9.91], [3.2, 6.16, 7.61], [4.98, 9.46, 4.22], [8.04, 8.99, 0.15], [5.9, 8.37, 6.08], [1.5, 1.28, 3.78], [2.91, 0.41, 8.57], [8.49, 4.08, 5.35], [2.84, 3.35, 3.0], [2.0, 4.21, 7.27], [2.73, 4.98, 9.71], [5.19, 4.57, 2.95], [6.05, 0.94, 3.89], [8.63, 7.53, 2.36], [9.79, 5.88, 4.2], [3.91, 1.54, 6.72], [1.22, 5.23, 3.09], [8.17, 10.65, 8.61], [2.29, 2.71, 5.45], [9.75, 5.61, 9.34], [0.86, 3.78, 9.41], [5.06, 2.37, 2.12], [1.38, 3.78, 1.2], [7.93, 6.24, 8.03], [6.36, 2.54, 5.9], [0.38, 10.59, 8.49], [10.01, 1.75, 8.77], [0.52, 4.51, 5.36], [5.16, 6.79, 4.21], [4.99, 0.09, 1.98]], "Hf": [[3.24, 5.21, 4.95], [6.48, 0.01, 6.43], [0.77, 6.23, 0.03], [6.83, 8.38, 8.7], [3.55, 5.96, 1.49], [8.0, 1.35, 2.05], [2.11, 8.69, 7.88], [9.72, 8.45, 4.47], [3.54, 9.7, 10.73], [1.81, 9.4, 4.76], [9.88, 4.01, 7.56], [5.28, 5.44, 9.3], [8.03, 6.38, 0.11], [9.84, 8.27, 8.88]], "Nb": [[9.82, 3.38, 0.1], [1.52, 1.5, 10.4], [9.66, 0.01, 6.5], [5.8, 2.19, 8.55], [9.72, 0.06, 10.66], [10.04, 3.31, 3.29], [0.82, 10.2, 1.87], [6.44, 0.02, 10.7]]}}, "density": {"method": "The volume that VASP's r²SCAN gave after the learned potential's quench.", "known_error": "Against 31 measured amorphous metals it was 3% high on average, and its root-mean-square error in a change was 9%.", "g_per_cm3": 10.2}}